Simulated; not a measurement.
{"formula": "Cu2Ga2Te3S", "space_group": "C2", "property": "point defect", "of": {"defect": "F on S's site"}, "method": {"name": "r²SCAN+rVV10 supercell at one k-point, searched from several starting structures in PBEsol, corrected for its size, and set against HSE06's band edges", "program": "VASP 6.6.1, with our DFT code for the band edges and the permittivity, and pydefect 0.10.1 for the correction", "known_error": "Twenty donors' levels were 0.15 eV from measured ones on average, but the seven deeper than 0.1 eV were 0.4 off and the worst 1.4; formation energies were 0.5 eV off for Schottky and Frenkel pairs, nearly all in halides, and a like calculation of neutral oxygen vacancies was 0.8 eV off."}, "notes": ["Charges from +1 to −1 were calculated, in a supercell of 48 atoms whose images lie 10.9 Å apart. There, at one mean-value k-point, away from Γ, VASP relaxed twelve defect structures with PBEsol, and then, with r²SCAN+rVV10, the best at each charge that the defect held. A relaxation stops, often at its first step in the second functional, once it is predicted to gain under 4 meV more in the first or 8 meV in the second, and that gain is counted. One that runs out of steps may have up to 50 meV left. The size correction (after Kumagai and Oba) uses a static permittivity of 12.4 to 13.4 by axis.", "F₂ is taken as no richer than at 1000 K and 1 bar, and all else is at 0 K.", "Only the nearest neighbours are listed, so longer bonds may be left out.", "The remaining notes are on the crystal's structure and ground state.", "r²SCAN+rVV10 puts Cu's and Ag's filled d levels too high, so such a compound's gap is typically 0.6 to 1.1 eV too narrow, and can close."], "structure": {"cell": {"a": 12.885, "b": 5.837, "c": 5.816, "beta": 116.17}, "sites": [["Cu", "4c", 0.113, 0, 0.8357], ["Ga", "4c", 0.1194, 0.4545, 0.3866], ["Te", "2a", 0, 0.7312, 0], ["Te", "4c", 0.2495, 0.7221, 0.7656], ["S", "2b", 0, 0.2252, 0.5]], "relaxed_in": "r²SCAN+rVV10", "starting_structure": "a calculated one, made by putting other elements into a structure from the Materials Project or the Crystallography Open Database and relaxing it with the learned potential PET-OMat"}, "values": {"host_band_gap_eV": 1.48, "stable_charges": [1, -1], "transition_levels": [{"charges": "+1/-1", "above_valence_band_eV": 0.66, "below_conduction_band_eV": 0.81}], "formation_energy_with_fermi_level_at_valence_band_top_eV": {"+1": 1.29, "0": 2.5, "-1": 2.62}, "formation_energy_with_fermi_level_in_mid_gap_eV": 1.88, "growth_for_these_energies": {"favours_the_defect": "most", "chemical_potentials_from_elements_at_0_K_eV": {"F": -3.77, "S": -1.2}, "in_equilibrium_with": ["the phases into which the crystal would decompose, in its place", "solid CuGaS₂ from the Materials Project", "solid Cu₃Ga from the Materials Project", "solid GaF₃ from the Materials Project"]}}, "ground_state": {"method": "r²SCAN+rVV10", "program": "our DFT code", "energy_above_hull_meV_per_atom": 29, "magnetic_order": "none"}, "notes_on_the_results": {"notes": ["Aligned by the mean electrostatic potential, HSE06's valence-band top lies 0.46 eV below r²SCAN+rVV10's, and its conduction-band bottom 0.20 eV above r²SCAN+rVV10's, whose gap is 0.81 eV with the supercell's settings. These values leave out spin–orbit coupling, which narrows the ground state's gap by 0.09 eV. Unless it is said below, a deep level stays put while those edges move, so its depth changes by that edge's shift.", "The level (+1/−1) takes more than one electron at once (negative U), and there the charge 0 lies 0.54 eV higher.", "At a charge of +1, it has 2 Ga at 1.99 Å, where S had 2 Cu at 2.27 Å and 2 Ga at 2.34 Å (of which 2 Cu are now 3.51 to 3.54 Å away), and lies 0.8 Å off the site, and 2 Cu atoms have moved 0.7 Å away from the defect's site. At a charge of −1, it has 2 Ga at 1.89 to 2.44 Å and 1 Cu at 2.31 Å, where S had 2 Cu at 2.27 Å and 2 Ga at 2.34 Å (of which 1 Cu is now 3.24 Å away), and lies 1.1 Å off the site, and one Ga atom has moved 1.2 Å towards the defect's site.", "These energies put the crystal 29 meV per atom above its competing phases of other formulas, which is within the functional's error, so it is taken as level with them, which narrows the chemical potentials' range or fixes them."]}, "run_times": {"this_property": ["Our DFT code, r²SCAN single point, 2 runs (8 atoms): 10 s (48 k-points) and 20 s (200 k-points) on 4 vCPUs (AMD EPYC).", "Our DFT code, r²SCAN single point with band energies, 2 runs (8 atoms): 8 s (5×5×5 k-mesh, bands at 4 k-points) and 17 s (135 k-points, bands at 179 k-points) on 16 vCPUs.", "Our DFT code, r²SCAN single point with band energies (8 atoms, 135 k-points, bands at 5 k-points): 18 s on 4 vCPUs (AMD EPYC).", "Our DFT code, HSE06 single point with band energies (8 atoms, 75 k-points, bands at 2 k-points): 91 s on 16 vCPUs (AMD EPYC).", "Our DFT code, r²SCAN DFPT Γ-point phonons, permittivity and Born charges with their ground state (8 atoms, 135 k-points, 320-point k-mesh for the density and further k-points of its own for the field's response): 5.6 min on 4 vCPUs (AMD EPYC 9R45).", "pydefect, finite-size charge corrections, 11 runs: 2 s each on 4 vCPUs, summing to 22 s.", "Its runs, timed or not, include those on the perfect crystal, and any on an element, but not those behind its hull of competing phases."]}}